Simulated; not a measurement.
{"conductor": "Ir (fcc)", "boundary": "Σ7 (321)[-111] symmetric tilt boundary", "disorientation_deg": 38.2, "guest": "Ag", "series": ["The resistance that guests add to the Σ7 (321)[-111] symmetric tilt boundary of Ir (fcc)", "The resistance that Ag adds to conductors' grain boundaries"], "method": "Landauer transmission at zero bias between two semi-infinite perfect crystals, from plane-wave PAW DFT in our DFT code, in r²SCAN, PBEsol, LAK (the meta-GGA of Lebeda, Aschebrock and Kümmel) and PBEsol+SOC (with spin–orbit coupling), all on one structure. The junction's potential comes from a slab of 94 atoms, with about 15 Å or more of each crystal, k-points that span 38 Å or more, a Gaussian smearing of 0.1 eV and no search for lower electronic states. Each crystal's potential comes from a bulk run of its own. The plane waves fade out smoothly around 570 eV in r²SCAN, 330 eV in PBEsol, 570 eV in LAK and 330 eV in PBEsol+SOC. The conductance per area, G, is averaged over the electrons' energies at 300 K, with the atoms at rest, and is summed over 585 inequivalent k-points in r²SCAN, which the program refined. With G₁ and G₂ the perfect crystals' ballistic conductances, the specific resistance is 1/G − (1/G₁ + 1/G₂)/2, a formula that takes the arriving electrons' directions to be randomised. 1 fΩ m² is 10⁻¹⁵ Ω m². Those sizes and methods are of the cell with 3.62 guests per nm². The clean boundary has the same cutoffs, in its own repeat.", "structure_found_by": "The clean boundary is flat, ordered and at 0 K. 1,725 trials on interatomic potentials, ranked by the learned potential PET-MAD, proposed its forms. r²SCAN relaxed the best in a periodic bicrystal, whose boundaries are about 13 Å apart, and this is the lowest that ended soundly, or the simplest that ties with it. It was then set between two perfect crystals at r²SCAN's lattice, which were held at the offset of that bicrystal's grains, and r²SCAN relaxed the 19 Å between them again, in a slab with about 7 Å or more of each. At 1.21 guests per nm², a learned potential proposed the guest's sites, r²SCAN relaxed 7 of them, and the lowest sound one was taken. Each denser cell starts from that site in a smaller repeat, with no new search, so it needn't be the lowest form at its coverage, and whether it would form wasn't calculated. Every cell was relaxed as a bicrystal with guests at one of its two boundaries, whose grains could part and slide, and then between perfect crystals as the clean one was. The guests are an ordered array, and not a random one. The dilute guest had no moment over 0.1 μB, so no cell has spin.", "tests": "On 15 ordered grain boundaries in 11 conductors, 25 Å of each crystal in the slab changed the resistance by at most 0.5%. Relaxing a region about 10 Å thicker around each of those boundaries changed its resistance by at most 2%. As a second code, SIESTA with TBtrans repeated 200 of our smaller ordered boundaries in PBEsol, on the same structures and by the same formula. Of those, 95 had a guest, and 183 were drawn at random. It gave no result on 2 more. Our DFT code's whole resistance differed from SIESTA's by a median 1.3%, and by at most 20%. In seven null tests, in which the guest was the host's own atom in a shaken supercell, the resistance came within 1.5% of the clean boundary's, and our margin for a real change is twice that. Without the refined run, what the guests add in the main method moved by a median 0.2% of the clean boundary's resistance, and by at most 3%, in 51 cells of 19 cases. A null test at copper's coherent twin was then 3.6% off, so without that run the margin is 7% at a boundary that reflects under a tenth.", "lab_check": "We found no usable measurement of what a known amount of an impurity adds to a boundary's resistance. On elemental metals' clean boundaries this method missed its lab check, as in earlier studies, since real polycrystals resisted up to several times as much.", "the_dilute_site": {"about": "In r²SCAN, PBEsol and RPBE, on r²SCAN's structures, scaled to each method's lattice, at a fixed length and at 0 K. A negative energy favours the boundary over the guest's lowest site in the bulk. In 20 tests, twice the area moved such an energy by about 0.04 eV on average (3 to 6% of the mean size), and by 0.2 eV at most. The lab check above isn't of these energies.", "sort": "in place of Ir", "distance_from_the_boundary's_plane_A": 1.33, "segregation_energy_eV": {"r²SCAN": -0.41, "PBEsol": -0.4, "RPBE": -0.4}}, "by_coverage": [{"guests_per_nm2": 1.21, "guests'_spacing_along_their_rows_and_between_those_A": [8.6, 9.6], "doubts": ["Some of these results are doubtful; see the notes after them."], "results": {"r²SCAN": {"specific_resistance_fOhm_m2": 0.749, "conductance_per_fOhm_m2": 0.8009, "perfect_crystal's_ballistic_conductance_per_fOhm_m2": 2.0, "percent_of_channels_reflected": 60.0, "program's_estimate_of_the_k_sum's_error_in_the_conductance_percent": 1.0}, "PBEsol": {"specific_resistance_fOhm_m2": 0.72, "conductance_per_fOhm_m2": 0.8228, "perfect_crystal's_ballistic_conductance_per_fOhm_m2": 2.02, "percent_of_channels_reflected": 59.2, "program's_estimate_of_the_k_sum's_error_in_the_conductance_percent": 1.0}, "LAK": {"specific_resistance_fOhm_m2": 0.802, "conductance_per_fOhm_m2": 0.7639, "perfect_crystal's_ballistic_conductance_per_fOhm_m2": 1.97, "percent_of_channels_reflected": 61.2, "program's_estimate_of_the_k_sum's_error_in_the_conductance_percent": 0.9}, "PBEsol+SOC": {"specific_resistance_fOhm_m2": 0.743, "conductance_per_fOhm_m2": 0.7898, "perfect_crystal's_ballistic_conductance_per_fOhm_m2": 1.91, "percent_of_channels_reflected": 58.7, "program's_estimate_of_the_k_sum's_error_in_the_conductance_percent": 0.9}}, "clean_boundary's_specific_resistance_fOhm_m2": {"r²SCAN": 0.755, "PBEsol": 0.724, "LAK": 0.816, "PBEsol+SOC": 0.743}, "added_resistance_fOhm_m2": {"r²SCAN": -0.006, "PBEsol": -0.004, "LAK": -0.015, "PBEsol+SOC": 0.0}, "added_as_percent_of_the_clean": {"r²SCAN": -1, "PBEsol": 0, "LAK": -2, "PBEsol+SOC": 0}, "agreement": "The change is within our margin of 3% in every method.", "in_r²SCAN": {"guest's_neighbours_within_1.25_times_its_shortest_bonds_A": {"Ir": [2.63, 2.69, 2.71, 2.71, 2.76, 2.81, 2.81, 2.87, 2.89, 2.91, 2.97]}, "widening_over_the_clean_boundary_A": 0.03, "grains'_slide_from_the_start_A": 0.06, "largest_change_in_a_distance_under_3.5_A_from_the_start_A": 0.03, "guest's_Bader_charge_e": 0.19}, "notes_on_the_results": {"doubts": ["In r²SCAN and PBEsol and LAK and PBEsol+SOC this cell or the clean one lacks the second, refined self-consistent run, so their difference is less sure."]}}, {"guests_per_nm2": 3.62, "guests'_spacing_along_their_rows_and_between_those_A": [4.7, 5.9], "doubts": ["Some of these results are doubtful; see the notes after them."], "results": {"r²SCAN": {"specific_resistance_fOhm_m2": 0.671, "conductance_per_fOhm_m2": 0.8546, "perfect_crystal's_ballistic_conductance_per_fOhm_m2": 2.0, "percent_of_channels_reflected": 57.4, "program's_estimate_of_the_k_sum's_error_in_the_conductance_percent": 0.8}, "PBEsol": {"specific_resistance_fOhm_m2": 0.661, "conductance_per_fOhm_m2": 0.8643, "perfect_crystal's_ballistic_conductance_per_fOhm_m2": 2.02, "percent_of_channels_reflected": 57.2, "program's_estimate_of_the_k_sum's_error_in_the_conductance_percent": 0.8}, "LAK": {"specific_resistance_fOhm_m2": 0.698, "conductance_per_fOhm_m2": 0.8302, "perfect_crystal's_ballistic_conductance_per_fOhm_m2": 1.97, "percent_of_channels_reflected": 57.9, "program's_estimate_of_the_k_sum's_error_in_the_conductance_percent": 0.8}, "PBEsol+SOC": {"specific_resistance_fOhm_m2": 0.707, "conductance_per_fOhm_m2": 0.8127, "perfect_crystal's_ballistic_conductance_per_fOhm_m2": 1.91, "percent_of_channels_reflected": 57.4, "program's_estimate_of_the_k_sum's_error_in_the_conductance_percent": 0.8}}, "clean_boundary's_specific_resistance_fOhm_m2": {"r²SCAN": 0.755, "PBEsol": 0.724, "LAK": 0.816, "PBEsol+SOC": 0.743}, "added_resistance_fOhm_m2": {"r²SCAN": -0.084, "PBEsol": -0.062, "LAK": -0.119, "PBEsol+SOC": -0.036}, "added_as_percent_of_the_clean": {"r²SCAN": -11, "PBEsol": -9, "LAK": -15, "PBEsol+SOC": -5}, "agreement": "All 4 methods with a value have it lower the resistance, by 5% to 15%.", "in_r²SCAN": {"guest's_neighbours_within_1.25_times_its_shortest_bonds_A": {"Ir": [2.77, 2.84, 2.84, 2.84, 2.84, 2.85, 2.85, 2.87, 2.89, 3.36, 3.39, 3.4, 3.42, 3.48, 3.5]}, "widening_over_the_clean_boundary_A": 0.2, "grains'_slide_from_the_start_A": 1.16, "largest_change_in_a_distance_under_3.5_A_from_the_start_A": 0.88, "guest's_Bader_charge_e": 0.25}, "notes_on_the_results": {"doubts": ["From its start at the searched site the grains slid by 1.2 Å, and neighbours' distances changed by up to 0.9 Å. So the boundary has changed its form, and the added resistance includes that.", "The methods differ by more than twofold on what the guest adds, so its size is unsettled.", "In r²SCAN and PBEsol and LAK and PBEsol+SOC this cell or the clean one lacks the second, refined self-consistent run, so their difference is less sure."]}}], "the_boundary": {"about": "In r²SCAN, for the clean boundary in the periodic bicrystal. A bond joins atoms within 3.28 Å. An atom is disturbed if its neighbours lie, as a root mean square, over a tenth of the shortest bond from their places in either grain.", "lattice_constants_A": [3.845, 3.845, 3.845], "energy_J_m2": 1.521, "excess_volume_A3_per_A2": 0.28, "repeat's_area_A2": 27.7, "the_boundary's_plane_is": "a glide plane", "disturbed_atoms_per_nm2": 36.2, "net_bonds_missing_per_nm2": 28.9, "shortest_distances_A": {"bicrystal": {"Ir–Ir": 2.52}, "bulk": {"Ir–Ir": 2.72}}}, "structure_at_3.62_guests_per_nm2": {"guest's_place_among_the_atoms_between_counted_from_0": 17, "repeat_in_the_plane_A": [[4.4398, 4.1531, 0.0], [-2.2199, 4.1531, 0.0]], "lower_crystal": {"fills_the_heights_below_A": 3.213, "vectors_A": [[-2.2199, 4.1531, 0.0], [-4.4398, -4.1531, 0.0], [0.0, -2.6698, 0.5138]], "atoms_A": [["Ir", -0.566, 5.499, 6.039]]}, "atoms_between_A": [["Ir", 1.649, 2.237, 3.473], ["Ir", -0.579, 3.72, 3.991], ["Ir", -0.572, 1.055, 4.483], ["Ir", 1.646, 6.695, 5.03], ["Ir", 1.645, 4.026, 5.516], ["Ir", -0.575, 5.5, 6.025], ["Ir", -0.561, 2.825, 6.579], ["Ir", 3.88, 4.322, 7.051], ["Ir", 1.649, 5.792, 7.572], ["Ir", 1.629, 3.107, 8.085], ["Ir", -0.568, 4.592, 8.622], ["Ir", -0.541, 1.93, 9.17], ["Ir", 1.63, 7.576, 9.572], ["Ir", 1.694, 4.897, 10.103], ["Ir", 1.66, 2.215, 10.637], ["Ir", -0.56, 1.032, 11.929], ["Ir", 1.719, 6.738, 11.932], ["Ag", -0.261, 3.851, 11.95], ["Ir", 1.67, 2.215, 13.236], ["Ir", 1.706, 4.899, 13.764], ["Ir", 1.639, 7.574, 14.296], ["Ir", -0.532, 1.93, 14.697], ["Ir", -0.562, 4.592, 15.251], ["Ir", 1.636, 3.106, 15.784], ["Ir", 1.658, 5.791, 16.297], ["Ir", 3.887, 4.321, 16.819], ["Ir", -0.552, 2.824, 17.291], ["Ir", -0.566, 5.494, 17.841], ["Ir", 1.658, 4.019, 18.348], ["Ir", 1.659, 6.688, 18.836], ["Ir", -0.562, 1.051, 19.387], ["Ir", -0.568, 3.72, 19.881], ["Ir", 1.655, 2.232, 20.396], ["Ir", 1.659, 4.907, 20.911], ["Ir", 1.651, 7.574, 21.425], ["Ir", -0.561, 1.943, 21.942]], "upper_crystal": {"fills_the_heights_above_A": 22.197, "vectors_A": [[2.2199, -4.1531, 0.0], [4.4398, 4.1531, 0.0], [0.0, 2.6698, 0.5138]], "atoms_A": [["Ir", 3.88, 5.198, 19.371]]}}, "run_times": ["r²SCAN relaxation between two leads, in our DFT code (64 atoms): 19 s on one H200.", "r²SCAN relaxation of a bicrystal and its third vector, in our DFT code (144 atoms): 18 s on one H100.", "r²SCAN relaxation of a bicrystal and its third vector, in our DFT code (144 atoms): 160 s on 32 vCPUs (AMD EPYC 9755).", "r²SCAN relaxation between two leads, in our DFT code, 2 runs (64 to 192 atoms): 162 to 852 s each on 32 vCPUs (AMD EPYC).", "r²SCAN transmission in our DFT code, 2 runs (94 to 282 atoms): 90 to 485 s each on one H100.", "PBEsol transmission in our DFT code, 2 runs (94 to 282 atoms): 67 to 342 s each on one H100.", "LAK transmission in our DFT code, 2 runs (94 to 282 atoms): 91 to 500 s each on one H100.", "PBEsol+SOC transmission in our DFT code, 3 runs (94 to 282 atoms): 226 to 2,659 s each on one H100.", "r²SCAN transmission in our DFT code (94 atoms): 1,528 s on 32 vCPUs (AMD EPYC 9755).", "PBEsol transmission in our DFT code (94 atoms): 1,118 s on 32 vCPUs (AMD EPYC 9755).", "LAK transmission in our DFT code (94 atoms): 661 s on 32 vCPUs (AMD EPYC).", "r²SCAN relaxation of a bicrystal and its third vector, in our DFT code, 2 runs (48 atoms): 71 to 272 s each on 16 vCPUs (Intel Xeon, Intel Xeon 6975P-C)."]}